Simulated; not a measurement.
{"formula": "CuBO2", "space_group": "I-42d", "property": "point defect", "of": {"defect": "Pr on Cu's site"}, "method": {"name": "HSE06 supercell at one k-point, with the atoms held where r²SCAN left them after a search in PBEsol, and corrected for its size, with the 4f electrons of Pr held in the core, as many as Pr³⁺ has", "program": "VASP 6.6.1, with our DFT code for the band gap and the permittivities, and pydefect 0.10.1 for the correction", "known_error": "This sort of defect wasn't checked systematically, but donors' levels deeper than 0.1 eV were 0.3 eV from measured ones on average, and anion vacancies' 0.5 eV; any level at which the 4f shell of Pr gains or loses an electron is missing, and so is any charge that needs one."}, "notes": ["Charges from +2 to 0 were calculated, in a supercell of 104 atoms whose images lie 9.7 Å apart. There, at one mean-value k-point, away from Γ, VASP relaxed ten defect structures with PBEsol, and then, with r²SCAN, the best at each charge that the defect held. A relaxation stops, often at its first step in the second functional, once it is predicted to gain under 4 meV more in the first or 8 meV in the second, and that gain is counted. One that runs out of steps may have up to 50 meV left. The size correction (after Kumagai and Oba) uses a static permittivity of 9.9 to 11.2 by axis.", "The 4f electrons of Pr are held in the core, so any band edge, level or trapping that they would bring is left out.", "Only the nearest neighbours are listed, so longer bonds may be left out.", "The remaining notes are on the crystal's structure and ground state.", "r²SCAN binds monovalent Cu in oxides too weakly against divalent Cu and the metal, by about 0.1 eV for each Cu atom in our test against measurement. So it makes Cu₂O unstable against CuO and Cu, though the real one is stable.", "r²SCAN puts Cu's and Ag's filled d levels too high, so such a compound's gap is typically 0.8 to 1.5 eV too narrow, and can close."], "caution": "Some of these results are doubtful; see the notes after them.", "structure": {"cell": {"a": 4.326, "c": 6.856}, "sites": [["Cu", "4a", 0, 0, 0], ["B", "4b", 0, 0, 0.5], ["O", "8d", 0.3694, 0.25, 0.125]], "relaxed_in": "r²SCAN", "starting_structure": "a guess, made by putting other elements into a known structure and scaling its cell"}, "values": {"host_band_gap_eV": 2.9, "stable_charges": null, "transition_levels": [{"charges": "+2/+1", "above_valence_band_eV": null, "below_conduction_band_eV": null}, {"charges": "+1/0", "above_valence_band_eV": null, "below_conduction_band_eV": null}]}, "ground_state": {"method": "r²SCAN", "program": "our DFT code", "energy_above_hull_meV_per_atom": 232, "magnetic_order": "none"}, "notes_on_the_results": {"notes": ["VASP then ran HSE06 on two of the defect's structures and on the perfect cell, with the atoms held. Those are the states that were stable in r²SCAN or might become so, and the hybrid hasn't tested any other charge. The valence-band top is the perfect cell's highest level, moved by r²SCAN's step from its k-point to the true top, and the gap of 2.9 eV is HSE06's by our DFT code.", "As the Fermi level rises through the gap, the defect's charge seems to go from +2 to +1, then 0. (+2/+1) isn't settled: at a charge of +1, no state was found that holds its electron, but with a calculated band mass of 0.53 free-electron masses that would be bound too tightly for a hydrogen-like model. (+1/0) isn't settled: at a charge of +1, no state was found that holds its electron, but with a calculated band mass of 0.53 free-electron masses that would be bound too tightly for a hydrogen-like model. It isn't known whether the defect can turn negative.", "Counting from the valence-band top, the study from r²SCAN's energies, in the same gap, has (+2/+1) not settled; (+1/0) not settled. Not all of that study's levels are settled.", "At a charge of +2, it has 8 O at 2.29 to 2.77 Å, where Cu had 8 O at 2.11 to 2.85 Å.", "In HSE06 some of the charge is in a band at a charge of +1, so that state is left out.", "These further numbers aren't settled. A state at a charge of +1 isn't counted, since some of the charge is in a band. If it is counted, then by HSE06's own states, at +2 and +1, (+2/+1) lies 0.24 eV below the conduction-band bottom. The energy of so spread an electron depends on the cell. At its one k-point, the perfect crystal's lowest empty level lies 0.41 eV above the conduction-band bottom, and the electron gains up to 0.16 eV by exchange with itself.", "HSE06 often makes so wide a gap too narrow, by a few tenths of an eV or, in the widest, by over 2 eV, so levels may lie further from one edge or both than is given, and one just inside the true gap may be missed."]}, "run_times": {"this_property": ["Our DFT code, r²SCAN single point (8 atoms, 128 k-points): 5 s on 4 vCPUs (AMD EPYC).", "Our DFT code, HSE06 single point with band energies (8 atoms, 245 k-points, bands at 1 k-point): 13 min on 16 vCPUs (AMD EPYC).", "Our DFT code, r²SCAN single point with band energies (8 atoms, 7×7×7 k-mesh, bands at 4 k-points): 8 s on 4 vCPUs (AMD EPYC).", "Our DFT code, r²SCAN DFPT Γ-point phonons, permittivity and Born charges with their ground state (8 atoms, 7×7×7 k-mesh, further k-points of its own for the field's response): 22 s on 16 vCPUs (AMD EPYC).", "pydefect, finite-size charge corrections, 8 runs: 2 to 3 s each on 4 vCPUs, summing to 18 s.", "Its runs, timed or not, include those on the perfect crystal, and the semilocal search for the defect's structures."]}}